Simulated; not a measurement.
{"series": "Responses to fields and strains: GaN with n Ca on cation sites and n Zr on cation sites, in a cell of 48 formula units, stress-free", "what_changes": "the number n", "about": "These values are gathered from the members' own records, and the series may have further members that aren't given here. A pair of members is compared in the methods that have both. The methods disagree on it if two put it in opposite orders, each by more than any stated margin, and it's otherwise too close to tell if one is within that margin. Signs are counted likewise. A percentage is null where the mean size is within the margin. Agreement between methods doesn't show that they're right.", "quantities": [{"quantity": "the wurtzite phase's static permittivity along c", "methods_and_checks": ["DFT, for one domain at 0 K, from structures that the learned potential PET-MAD proposed. Each functional has its own relaxations. Against measurements, the static permittivity of stress-free cells in r²SCAN+rVV10 had errors of +0 to +1% (2 values) in GaN."], "members": [{"member": "n = 0 (Ga48N48)", "r²SCAN+rVV10": 10.54, "r²SCAN": 10.63, "PBEsol": 11.19, "LDA": 10.7, "HSE06": 10.28}, {"member": "n = 2 (Ga44Ca2Zr2N48)", "r²SCAN+rVV10": 11.44, "r²SCAN": 11.53, "PBEsol": 12.13, "LDA": 11.67, "HSE06": 11.16}, {"member": "n = 4 (Ga40Ca4Zr4N48)", "r²SCAN+rVV10": 12.61, "r²SCAN": 12.73, "PBEsol": 13.44, "LDA": 12.94, "HSE06": 12.33}, {"member": "n = 6 (Ga36Ca6Zr6N48)", "r²SCAN+rVV10": 13.28, "r²SCAN": 13.37, "PBEsol": 14.12, "LDA": 13.71, "HSE06": 12.96}, {"member": "n = 8 (Ga32Ca8Zr8N48)", "r²SCAN+rVV10": 14.35, "r²SCAN": 14.63, "PBEsol": 15.21, "LDA": 14.66, "HSE06": 14.45}, {"member": "n = 12 (Ga24Ca12Zr12N48)", "r²SCAN+rVV10": 15.19, "r²SCAN": 14.92, "PBEsol": 15.87, "LDA": 16.3, "HSE06": 14.43}], "agreement": {"margin": 0.05, "all methods": {"on_each_member's_sign": {"agree": 6, "disagree": 0}, "on_each_pair's_order": {"agree": 14, "disagree": 0, "too_close_to_tell": 1}}, "r²SCAN against r²SCAN+rVV10": {"on_each_member's_sign": {"agree": 6, "disagree": 0}, "on_each_pair's_order": {"agree": 15, "disagree": 0}, "mean_difference": 0.0667, "mean_absolute_difference_as_percent_of_the_mean_size": 1.2, "mean_absolute_difference_in_changes_between_members_as_percent_of_their_mean_size": 8.7}, "PBEsol against r²SCAN+rVV10": {"on_each_member's_sign": {"agree": 6, "disagree": 0}, "on_each_pair's_order": {"agree": 15, "disagree": 0}, "mean_difference": 0.758, "mean_absolute_difference_as_percent_of_the_mean_size": 5.9, "mean_absolute_difference_in_changes_between_members_as_percent_of_their_mean_size": 5.1}, "LDA against r²SCAN+rVV10": {"on_each_member's_sign": {"agree": 6, "disagree": 0}, "on_each_pair's_order": {"agree": 15, "disagree": 0}, "mean_difference": 0.428, "mean_absolute_difference_as_percent_of_the_mean_size": 3.3, "mean_absolute_difference_in_changes_between_members_as_percent_of_their_mean_size": 16.4}, "HSE06 against r²SCAN+rVV10": {"on_each_member's_sign": {"agree": 6, "disagree": 0}, "on_each_pair's_order": {"agree": 14, "disagree": 0, "too_close_to_tell": 1}, "mean_difference": -0.3, "mean_absolute_difference_as_percent_of_the_mean_size": 2.6, "mean_absolute_difference_in_changes_between_members_as_percent_of_their_mean_size": 13.7}}}, {"quantity": "the wurtzite phase's e33, in C/m²", "methods_and_checks": ["DFT, for one domain at 0 K, from structures that the learned potential PET-MAD proposed. Each functional has its own relaxations. This quantity wasn't checked against measurements in GaN."], "members": [{"member": "n = 0 (Ga48N48)", "r²SCAN+rVV10": 0.79, "r²SCAN": 0.73, "PBEsol": 0.75, "LDA": 0.81, "HSE06": 0.77}, {"member": "n = 2 (Ga44Ca2Zr2N48)", "r²SCAN+rVV10": 1.02, "r²SCAN": 0.95, "PBEsol": 0.98, "LDA": 1.06, "HSE06": 0.99}, {"member": "n = 4 (Ga40Ca4Zr4N48)", "r²SCAN+rVV10": 1.14, "r²SCAN": 1.07, "PBEsol": 1.12, "LDA": 1.2, "HSE06": 1.1}, {"member": "n = 6 (Ga36Ca6Zr6N48)", "r²SCAN+rVV10": 1.45, "r²SCAN": 1.35, "PBEsol": 1.42, "LDA": 1.55, "HSE06": 1.37}, {"member": "n = 8 (Ga32Ca8Zr8N48)", "r²SCAN+rVV10": 1.5, "r²SCAN": 1.37, "PBEsol": 1.48, "LDA": 1.62, "HSE06": 1.34}, {"member": "n = 12 (Ga24Ca12Zr12N48)", "r²SCAN+rVV10": 2.29, "r²SCAN": 2.05, "PBEsol": 2.19, "LDA": 2.63, "HSE06": 2.01}], "agreement": {"margin": 0.015, "all methods": {"on_each_member's_sign": {"agree": 6, "disagree": 0}, "on_each_pair's_order": {"agree": 14, "disagree": 1}}, "r²SCAN against r²SCAN+rVV10": {"on_each_member's_sign": {"agree": 6, "disagree": 0}, "on_each_pair's_order": {"agree": 15, "disagree": 0}, "mean_difference": -0.112, "mean_absolute_difference_as_percent_of_the_mean_size": 8.2, "mean_absolute_difference_in_changes_between_members_as_percent_of_their_mean_size": 12.0}, "PBEsol against r²SCAN+rVV10": {"on_each_member's_sign": {"agree": 6, "disagree": 0}, "on_each_pair's_order": {"agree": 15, "disagree": 0}, "mean_difference": -0.0417, "mean_absolute_difference_as_percent_of_the_mean_size": 3.1, "mean_absolute_difference_in_changes_between_members_as_percent_of_their_mean_size": 5.1}, "LDA against r²SCAN+rVV10": {"on_each_member's_sign": {"agree": 6, "disagree": 0}, "on_each_pair's_order": {"agree": 15, "disagree": 0}, "mean_difference": 0.113, "mean_absolute_difference_as_percent_of_the_mean_size": 8.3, "mean_absolute_difference_in_changes_between_members_as_percent_of_their_mean_size": 20.3}, "HSE06 against r²SCAN+rVV10": {"on_each_member's_sign": {"agree": 6, "disagree": 0}, "on_each_pair's_order": {"agree": 14, "disagree": 1}, "mean_difference": -0.102, "mean_absolute_difference_as_percent_of_the_mean_size": 7.4, "mean_absolute_difference_in_changes_between_members_as_percent_of_their_mean_size": 18.7}}}, {"quantity": "the wurtzite phase's d33 with its plane clamped, in pm/V", "methods_and_checks": ["DFT, for one domain at 0 K, from structures that the learned potential PET-MAD proposed. Each functional has its own relaxations. This quantity wasn't checked against measurements in GaN."], "members": [{"member": "n = 0 (Ga48N48)", "r²SCAN+rVV10": 1.96, "r²SCAN": 1.82, "PBEsol": 1.96, "LDA": 1.98, "HSE06": 1.92}, {"member": "n = 2 (Ga44Ca2Zr2N48)", "r²SCAN+rVV10": 3.0, "r²SCAN": 2.82, "PBEsol": 3.06, "LDA": 3.09, "HSE06": 2.92}, {"member": "n = 4 (Ga40Ca4Zr4N48)", "r²SCAN+rVV10": 3.84, "r²SCAN": 3.64, "PBEsol": 4.02, "LDA": 4.03, "HSE06": 3.72}, {"member": "n = 6 (Ga36Ca6Zr6N48)", "r²SCAN+rVV10": 5.96, "r²SCAN": 5.57, "PBEsol": 6.16, "LDA": 6.38, "HSE06": 5.59}, {"member": "n = 8 (Ga32Ca8Zr8N48)", "r²SCAN+rVV10": 6.94, "r²SCAN": 6.37, "PBEsol": 7.24, "LDA": 7.57, "HSE06": 6.15}, {"member": "n = 12 (Ga24Ca12Zr12N48)", "r²SCAN+rVV10": 16.05, "r²SCAN": 13.68, "PBEsol": 15.89, "LDA": 20.04, "HSE06": 13.08}], "agreement": {"margin": 0.05, "all methods": {"on_each_member's_sign": {"agree": 6, "disagree": 0}, "on_each_pair's_order": {"agree": 15, "disagree": 0}}, "r²SCAN against r²SCAN+rVV10": {"on_each_member's_sign": {"agree": 6, "disagree": 0}, "on_each_pair's_order": {"agree": 15, "disagree": 0}, "mean_difference": -0.642, "mean_absolute_difference_as_percent_of_the_mean_size": 10.2, "mean_absolute_difference_in_changes_between_members_as_percent_of_their_mean_size": 14.8}, "PBEsol against r²SCAN+rVV10": {"on_each_member's_sign": {"agree": 6, "disagree": 0}, "on_each_pair's_order": {"agree": 15, "disagree": 0}, "mean_difference": 0.0967, "mean_absolute_difference_as_percent_of_the_mean_size": 2.4, "mean_absolute_difference_in_changes_between_members_as_percent_of_their_mean_size": 3.6}, "LDA against r²SCAN+rVV10": {"on_each_member's_sign": {"agree": 6, "disagree": 0}, "on_each_pair's_order": {"agree": 15, "disagree": 0}, "mean_difference": 0.89, "mean_absolute_difference_as_percent_of_the_mean_size": 14.1, "mean_absolute_difference_in_changes_between_members_as_percent_of_their_mean_size": 25.7}, "HSE06 against r²SCAN+rVV10": {"on_each_member's_sign": {"agree": 6, "disagree": 0}, "on_each_pair's_order": {"agree": 15, "disagree": 0}, "mean_difference": -0.728, "mean_absolute_difference_as_percent_of_the_mean_size": 11.6, "mean_absolute_difference_in_changes_between_members_as_percent_of_their_mean_size": 20.2}}}, {"quantity": "the wurtzite phase's thickness coupling kt², in %", "methods_and_checks": ["DFT, for one domain at 0 K, from structures that the learned potential PET-MAD proposed. Each functional has its own relaxations. This quantity wasn't checked against measurements in GaN."], "members": [{"member": "n = 0 (Ga48N48)", "r²SCAN+rVV10": 1.6, "r²SCAN": 1.4, "PBEsol": 1.5, "LDA": 1.7, "HSE06": 1.6}, {"member": "n = 2 (Ga44Ca2Zr2N48)", "r²SCAN+rVV10": 2.9, "r²SCAN": 2.6, "PBEsol": 2.7, "LDA": 3.1, "HSE06": 2.9}, {"member": "n = 4 (Ga40Ca4Zr4N48)", "r²SCAN+rVV10": 3.8, "r²SCAN": 3.3, "PBEsol": 3.7, "LDA": 4.1, "HSE06": 3.6}, {"member": "n = 6 (Ga36Ca6Zr6N48)", "r²SCAN+rVV10": 6.9, "r²SCAN": 6.0, "PBEsol": 6.6, "LDA": 7.5, "HSE06": 6.3}, {"member": "n = 8 (Ga32Ca8Zr8N48)", "r²SCAN+rVV10": 7.6, "r²SCAN": 6.3, "PBEsol": 7.4, "LDA": 8.6, "HSE06": 6.0}, {"member": "n = 12 (Ga24Ca12Zr12N48)", "r²SCAN+rVV10": 21.5, "r²SCAN": 17.5, "PBEsol": 19.9, "LDA": 26.8, "HSE06": 17.1}], "agreement": {"margin": 0.15, "all methods": {"on_each_member's_sign": {"agree": 6, "disagree": 0}, "on_each_pair's_order": {"agree": 14, "disagree": 1}}, "r²SCAN against r²SCAN+rVV10": {"on_each_member's_sign": {"agree": 6, "disagree": 0}, "on_each_pair's_order": {"agree": 15, "disagree": 0}, "mean_difference": -1.2, "mean_absolute_difference_as_percent_of_the_mean_size": 16.3, "mean_absolute_difference_in_changes_between_members_as_percent_of_their_mean_size": 19.2}, "PBEsol against r²SCAN+rVV10": {"on_each_member's_sign": {"agree": 6, "disagree": 0}, "on_each_pair's_order": {"agree": 15, "disagree": 0}, "mean_difference": -0.417, "mean_absolute_difference_as_percent_of_the_mean_size": 5.6, "mean_absolute_difference_in_changes_between_members_as_percent_of_their_mean_size": 6.9}, "LDA against r²SCAN+rVV10": {"on_each_member's_sign": {"agree": 6, "disagree": 0}, "on_each_pair's_order": {"agree": 15, "disagree": 0}, "mean_difference": 1.25, "mean_absolute_difference_as_percent_of_the_mean_size": 16.9, "mean_absolute_difference_in_changes_between_members_as_percent_of_their_mean_size": 24.6}, "HSE06 against r²SCAN+rVV10": {"on_each_member's_sign": {"agree": 6, "disagree": 0}, "on_each_pair's_order": {"agree": 14, "disagree": 1}, "mean_difference": -1.13, "mean_absolute_difference_as_percent_of_the_mean_size": 15.3, "mean_absolute_difference_in_changes_between_members_as_percent_of_their_mean_size": 23.3}}}, {"quantity": "the wurtzite phase's C33, in GPa", "methods_and_checks": ["DFT, for one domain at 0 K, from structures that the learned potential PET-MAD proposed. Each functional has its own relaxations. Against measurements, the stiffness of stress-free cells in r²SCAN+rVV10 had errors of −2 to +5% (5 values) in GaN."], "members": [{"member": "n = 0 (Ga48N48)", "r²SCAN+rVV10": 404.0, "r²SCAN": 399.0, "PBEsol": 382.0, "LDA": 409.0, "HSE06": 401.0}, {"member": "n = 2 (Ga44Ca2Zr2N48)", "r²SCAN+rVV10": 340.0, "r²SCAN": 337.0, "PBEsol": 322.0, "LDA": 343.0, "HSE06": 340.0}, {"member": "n = 4 (Ga40Ca4Zr4N48)", "r²SCAN+rVV10": 296.0, "r²SCAN": 294.0, "PBEsol": 280.0, "LDA": 297.0, "HSE06": 297.0}, {"member": "n = 6 (Ga36Ca6Zr6N48)", "r²SCAN+rVV10": 244.0, "r²SCAN": 243.0, "PBEsol": 231.0, "LDA": 243.0, "HSE06": 245.0}, {"member": "n = 8 (Ga32Ca8Zr8N48)", "r²SCAN+rVV10": 216.0, "r²SCAN": 215.0, "PBEsol": 204.0, "LDA": 214.0, "HSE06": 218.0}, {"member": "n = 12 (Ga24Ca12Zr12N48)", "r²SCAN+rVV10": 143.0, "r²SCAN": 150.0, "PBEsol": 138.0, "LDA": 131.0, "HSE06": 154.0}], "agreement": {"margin": 1.5, "all methods": {"on_each_member's_sign": {"agree": 6, "disagree": 0}, "on_each_pair's_order": {"agree": 15, "disagree": 0}}, "r²SCAN against r²SCAN+rVV10": {"on_each_member's_sign": {"agree": 6, "disagree": 0}, "on_each_pair's_order": {"agree": 15, "disagree": 0}, "mean_difference": -0.833, "mean_absolute_difference_as_percent_of_the_mean_size": 1.2, "mean_absolute_difference_in_changes_between_members_as_percent_of_their_mean_size": 3.9}, "PBEsol against r²SCAN+rVV10": {"on_each_member's_sign": {"agree": 6, "disagree": 0}, "on_each_pair's_order": {"agree": 15, "disagree": 0}, "mean_difference": -14.3, "mean_absolute_difference_as_percent_of_the_mean_size": 5.2, "mean_absolute_difference_in_changes_between_members_as_percent_of_their_mean_size": 6.1}, "LDA against r²SCAN+rVV10": {"on_each_member's_sign": {"agree": 6, "disagree": 0}, "on_each_pair's_order": {"agree": 15, "disagree": 0}, "mean_difference": -1.0, "mean_absolute_difference_as_percent_of_the_mean_size": 1.5, "mean_absolute_difference_in_changes_between_members_as_percent_of_their_mean_size": 5.9}, "HSE06 against r²SCAN+rVV10": {"on_each_member's_sign": {"agree": 6, "disagree": 0}, "on_each_pair's_order": {"agree": 15, "disagree": 0}, "mean_difference": 2.0, "mean_absolute_difference_as_percent_of_the_mean_size": 1.1, "mean_absolute_difference_in_changes_between_members_as_percent_of_their_mean_size": 4.4}}}]}